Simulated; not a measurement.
{"formula": "SrInGa3", "space_group": "Cmcm", "property": "plasma frequency and Fermi velocity", "method": {"name": "r²SCAN", "program": "The DFT code and BoltzTraP2 26.3.1", "known_error": "In our tests on 28 metals, its plasma frequencies missed the measured ones by 13% in the median and were mostly too high, most of all in the magnets Fe and FeSn, at 1.7 and 2.6 times the measured."}, "notes": ["BoltzTraP2 interpolated the bands from 1023 irreducible k-points. The sums over the Fermi surface are at 300 K, without spin–orbit coupling. The plasma frequency is Drude's, unscreened. All electrons are taken to have one mean free path λ, which isn't calculated. Correlations that make electrons heavier are left out."], "values": {"plasma_frequency_eV": 4.32, "rms_fermi_velocity_1e5_m_per_s": 7.47, "resistivity_times_mean_free_path_1e-16_ohm_m2": 21.1, "lowest_plasma_frequency_eV": 2.33, "highest_plasma_frequency_eV": 5.05, "resistivity_times_mean_free_path_along_best_axis_1e-16_ohm_m2": 15.7, "resistivity_times_mean_free_path_along_worst_axis_1e-16_ohm_m2": 54.7}, "structure": {"cell": {"a": 4.591, "b": 23.852, "c": 4.333}, "sites": [["Sr", "4c", 0, 0.0783, 0.25], ["In", "4c", 0, 0.799, 0.25], ["Ga", "4c", 0, 0.3702, 0.25], ["Ga", "4c", 0, 0.4754, 0.25], ["Ga", "4c", 0, 0.6875, 0.25]], "relaxed_in": "r²SCAN", "starting_structure": "a calculated one from the Alexandria database"}, "ground_state": {"method": "r²SCAN", "program": "dft", "energy_above_hull_meV_per_atom": 52, "magnetic_order": "none"}, "notes_on_the_results": {"notes": ["The plasma frequency is 5.05 eV along a, 5.00 along c and 2.33 along b, with a root mean square of 4.32. On their own k-mesh, these sums have 0.30 states per eV and atom at the Fermi level.", "The resistivity times λ is 15.7 × 10⁻¹⁶ Ω m² along c, 16.6 along a and 54.7 along b, with a harmonic mean of 21.1."]}, "run_times": {"this_property": ["r²SCAN single point with band energies, 7 runs (10 atoms, 243 k-points): from 12 s to 41 s (both of those: bands at 320 k-points) on 16 vCPUs, summing to 2.4 min.", "BoltzTraP2, band interpolation and Boltzmann transport, 4 runs (10 atoms): from 4 s (4 bands, 70 irreducible k-points) to 8 s (5 bands, 1,023 irreducible k-points) on 4 vCPUs (Intel Xeon), summing to 22 s.", "Together these used 40 vCPU-minutes."]}}